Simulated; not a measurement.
{"material": "5 layers of WSe₂, stacked as AbA BcB AbA BaB CbC", "series": ["5 layers of WSe₂: the stacking changes"], "method": "Plane-wave PAW DFT in VASP, with static nuclei and a dipole correction, for a free-standing stack. It's relaxed in r²SCAN+rVV10 at 380 eV and 12×12 k-points, and again in each of rev-vdW-DF2, optB86b-vdW and LDA, on that method's own lattice. The lattice is the lone layer's. HSE06-D3(BJ) gives single points on the r²SCAN+rVV10 structures, at 350 eV and 6×6 k-points. Levels are generalised Kohn–Sham ones, on the mesh and the lines of symmetry, or for HSE06 on its mesh and at the main method's edges and valleys. Spin–orbit coupling is left out unless it's named, and starts with spin were tried in r²SCAN+rVV10. Each layer's type of structure is assumed, and it may never have been made in that form. The stacking is chosen, and keeps its threefold symmetry. It needn't be the lowest. The FFT grids are set by hand, so that compared runs share them, and VASP warns wherever one is under its accurate size.", "definitions": "A stacking's letters are its planes' sites from the bottom, with capitals for the anions and a space between layers. Two layers are parallel if the sites run the same way from the first plane of each to its second. The binding energy is against the layers alone on the same lattice, per area of one interface, and a spacing is between the facing planes of atoms. The potential's step is the electrostatic potential in the vacuum above less that below, and so is positive where the dipole points up. An electron's vacuum level is that much higher below than above. The polarisation is the dipole per area, which is ε₀ times the step. The moved electrons are those that cross the middle of a gap as the layers are put together.", "known_errors": ["Against measurements, r²SCAN+rVV10's mean absolute error, as a share of their mean, is 16% for the steps of BN's and four dichalcogenides' parallel stacks of 2 to 6 layers (chiefly Wang et al., arXiv:2108.07659, and Cao et al., arXiv:2407.20303; 14 values, mostly too low; 18% in changes between like cases, with 13 of 16 the right way; mark met); 0.3% for hexagonal layers' lattice constants, against their bulk crystals' (11 values, mostly too high; 2.2% in changes between like cases, with 53 of 53 the right way; mark met); 1.6% for the distances between layers' middles, against their bulk crystals' (13 values, mostly too high; 3.4% in changes between like cases, with 67 of 67 the right way; mark met). The marks are our own, and were set beforehand.", "r²SCAN+rVV10's steps are 10% off measured ones in bilayers and 20% in thicker stacks, for BN and dichalcogenides. It puts MoS₂'s above those of WS₂, MoSe₂ and WSe₂, where the one study of all four puts it lowest.", "The LDA has no long-range dispersion. Its binding energies in an early sample of bilayers differ from r²SCAN+rVV10's by 34% (144 cases, mostly below, and 50% at worst).", "Band edges and gaps weren't checked against measurements. These methods' gaps, HSE06's included, are usually under a free layer's quasiparticle gap."], "layers": [{"layer": "WSe₂", "structure": "trigonal prismatic (H)", "r²SCAN+rVV10": {"own_lattice_constant_A": 3.303, "strain_percent": 0.0, "size_of_its_own_step_V": 0.0}}], "each_layer_against_the_one_below": ["parallel", "parallel", "antiparallel", "parallel"], "lattice_constant_A": {"r²SCAN+rVV10": 3.303, "rev-vdW-DF2": 3.299, "optB86b-vdW": 3.297, "LDA": 3.252}, "binding_energy_meV_per_A2": {"r²SCAN+rVV10": 22.05, "LDA": 12.69}, "spacings_from_the_bottom_A": {"r²SCAN+rVV10": [3.279, 3.273, 3.259, 3.279], "rev-vdW-DF2": [3.185, 3.186, 3.178, 3.185], "optB86b-vdW": [3.197, 3.198, 3.188, 3.198], "LDA": [3.079, 3.089, 3.071, 3.08]}, "potential's_step_mV": {"r²SCAN+rVV10": 48.6, "rev-vdW-DF2": 53.3, "optB86b-vdW": 50.8, "LDA": 65.4, "HSE06-D3(BJ)": 45.7}, "methods_agree_on_its_sign": "yes", "polarisation_pC_per_m": {"r²SCAN+rVV10": 0.43, "rev-vdW-DF2": 0.472, "optB86b-vdW": 0.45, "LDA": 0.579, "HSE06-D3(BJ)": 0.405}, "rise_of_the_mean_potential_at_the_atoms_from_each_layer_to_the_next_mV": {"r²SCAN+rVV10": [-38.7, 46.9, 0.9, 39.6], "rev-vdW-DF2": [-40.7, 50.6, 1.6, 41.8], "rev-vdW-DF2 with spin–orbit coupling": [-40.2, 49.6, 1.8, 41.7], "optB86b-vdW": [-39.2, 48.1, 1.5, 40.3], "LDA": [-49.5, 61.5, 2.5, 50.9], "HSE06": [-35.9, 44.2, 0.9, 36.5]}, "electrons_moved_up_across_each_gap_1e12_per_cm2": {"r²SCAN+rVV10": [1.35, -1.46, 0.03, -1.34]}, "gap_eV": {"r²SCAN+rVV10": 1.233, "rev-vdW-DF2": 1.041, "rev-vdW-DF2 with spin–orbit coupling": 0.936, "optB86b-vdW": 1.067, "LDA": 0.953, "HSE06": 1.626}, "valence_and_conduction_edges_against_the_vacuum_above_eV": {"r²SCAN+rVV10": [-5.005, -3.772], "rev-vdW-DF2": [-5.019, -3.978], "rev-vdW-DF2 with spin–orbit coupling": [-4.965, -4.029], "optB86b-vdW": [-4.985, -3.918], "LDA": [-4.979, -4.026], "HSE06": [-5.184, -3.557]}, "their_places": {"r²SCAN+rVV10": ["Γ, with 8%, 36%, 36%, 17% and 3% on the layers from the bottom", "0.53 of the way from Γ to K, with 5%, 14%, 34%, 33% and 15% on the layers from the bottom"], "rev-vdW-DF2 with spin–orbit coupling": ["Γ, with 9%, 39%, 35%, 15% and 2% on the layers from the bottom", "0.56 of the way from Γ to K, with 13%, 26%, 42%, 14% and 4% on the layers from the bottom"], "HSE06": ["Γ, with 8%, 35%, 36%, 18% and 3% on the layers from the bottom", "0.53 of the way from Γ to K, with 5%, 14%, 34%, 32% and 14% on the layers from the bottom"]}, "r²SCAN+rVV10_structure": {"cell_A": [[2.8606, -1.6516, 0.0], [2.8606, 1.6516, 0.0], [0.0, 0.0, 44.0]], "fractional_positions": {"Se": "0.0000 0.0000 0.1617; 0.0000 0.0000 0.2375; 0.3333 0.3333 0.3120; 0.3333 0.3333 0.3878; 0.0000 0.0000 0.4622; 0.0000 0.0000 0.5380; 0.3333 0.3333 0.6121; 0.3333 0.3333 0.6879; 0.6667 0.6667 0.7624; 0.6667 0.6667 0.8382", "W": "0.3333 0.3333 0.1996; 0.6667 0.6667 0.3499; 0.3333 0.3333 0.5001; 0.0000 0.0000 0.6500; 0.3333 0.3333 0.8003"}}, "run_times": ["r²SCAN+rVV10 relaxation in VASP, 3 runs (3 atoms): 64 to 112 s each on 8 vCPUs (AMD EPYC).", "r²SCAN+rVV10 relaxation in VASP (15 atoms): 1,624 s on 16 vCPUs (AMD EPYC).", "r²SCAN+rVV10 single point and bands in VASP (15 atoms): 303 s on 32 vCPUs (AMD EPYC).", "rev-vdW-DF2 relaxation in VASP, 2 runs (3 atoms): 71 to 74 s each on 8 vCPUs (AMD EPYC).", "rev-vdW-DF2 relaxation in VASP (15 atoms): 260 s on 16 vCPUs (Intel Xeon).", "rev-vdW-DF2 single point and bands in VASP (15 atoms): 292 s on 16 vCPUs (AMD EPYC).", "rev-vdW-DF2 single point and bands with spin–orbit coupling in VASP (15 atoms): 1,082 s on 32 vCPUs (AMD EPYC).", "optB86b-vdW relaxation in VASP, 2 runs (3 atoms): 71 to 81 s each on 8 vCPUs (AMD EPYC, Intel Xeon).", "optB86b-vdW relaxation in VASP (15 atoms): 484 s on 16 vCPUs (AMD EPYC).", "optB86b-vdW single point and bands in VASP (15 atoms): 301 s on 16 vCPUs (AMD EPYC).", "LDA relaxation in VASP, 2 runs (3 atoms): 26 to 29 s each on 8 vCPUs (AMD EPYC).", "LDA relaxation in VASP (15 atoms): 375 s on 16 vCPUs (AMD EPYC).", "LDA single point and bands in VASP (15 atoms): 265 s on 16 vCPUs (AMD EPYC).", "r²SCAN+rVV10 single points with spin in VASP (15 atoms): 1,318 s on 16 vCPUs (AMD EPYC).", "r²SCAN+rVV10 single points of the layers, together and alone, in VASP (15 atoms): 574 s on 16 vCPUs (AMD EPYC).", "HSE06-D3(BJ) single point in VASP (15 atoms): 895 s on 32 vCPUs (AMD EPYC)."]}